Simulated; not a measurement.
{"fragment": "Ni(CH3NC(CH3)NCH2)", "formula": "NiC4H8N2", "face": "δ-Ni₂Si(100)", "about": "Part of a network of reactions for the thermal atomic layer deposition of Ni2Si on itself. The slab was cut from the crystal at rev-vdW-DF2's lattice (a = 5.016, b = 3.715, c = 7.040 Å), and is 6.9 Å thick, with its lowest 44% of atoms held and Ni outermost. In rev-vdW-DF2 it had the lowest surface energy, by only 1 to 3%, of 57 endings of 9 low-index faces that aren't polar, each in its smallest cell, at chemical potentials midway between those of the film's equilibria with its two neighbouring solids. In rev-vdW-DF2's tests of this slab with Cl, CO and an adatom, a finer k-mesh than the energies' moved an energy of adsorption by up to 0.007 eV (0.5%), a wider cell (where the site was the same) by 0.009 eV (0.7%), and more held layers by 0.07 eV (5.0%), where the percentages are of those energies' mean size. The film is taken to be this form of the crystal, though it may grow in another, or be amorphous.", "method": "Plane-wave PAW DFT. rev-vdW-DF2 made the structures and vibrations, from starts that learned potentials proposed, and r²SCAN+rVV10, optB88-vdW and RPBE are single points on those structures. optB88-vdW is close kin to rev-vdW-DF2, so their agreement shows little, and RPBE has no dispersion, so it binds large fragments too weakly. A star marks what is adsorbed. Each fragment is alone in its cell on a clean face, where a film that grows is crowded and rough. Energies are electronic, with no zero-point energy unless they say so. The slab is Ni48Si24, with its lowest 32 atoms held, in a cell of 1.05 nm² by 25 Å, with a dipole correction. Its k-mesh is 2×2 shifted for structures and 3×3 for energies, which are extrapolated from a Gaussian smearing of 0.2 eV. Each energy had a search for lower electronic states. rev-vdW-DF2's also tested for a magnet, and the other methods have spin only where it found one. Free molecules and solids were relaxed in rev-vdW-DF2 too, in cells and meshes of their own, and each method has one cutoff for them and the slab. Atoms count as bonded within 1.22 times the sum of their covalent radii plus 0.1 Å, and hollows of different stacking aren't told apart. Wavenumbers are with the slab held still, so by the reduced mass the stretch of a bond to one of its atoms is too low, by up to about half where that atom is much the lighter.", "search": "The learned potential PET-MAD relaxed 64 starts, which were made by docking it at random sites. It then tried 32 changes to the lowest. Another learned potential relaxed 96 more starts. DFT relaxed 5 of the proposed structures.", "known_errors": ["Against 9 binding energies of H, O and small molecules on Ru, Rh and Ir, derived from measurements, the mean absolute error was 0.33 eV (29% of the mean size) in rev-vdW-DF2, 0.49 (43%) in r²SCAN+rVV10, 0.33 (29%) in optB88-vdW and 0.29 (25%) in RPBE. In rev-vdW-DF2, all of them were too strong. RPBE's error is mostly that of NH₃ and two alkanes, which it binds too weakly or not at all. In rev-vdW-DF2, 7 differences between them of over 0.2 eV (0.61 on average) were 25% off, and 100% had the right sign. So rev-vdW-DF2 missed our pass mark (0.2 eV and 25%, with differences under 50% off and 85% right in sign). Trends between faces are barely tested. No measured case had a halogen, a precursor or a large ligand, or was on Mo or a compound.", "In all 26 whole reactions that were checked against tabulated enthalpies (of metal halides, carbonyls and RuO₄), all four methods put the way from the gaseous precursor to the film too far uphill, by a mean 1.6 to 1.9 eV a molecule (47% to 57% of the mean size). Their spread doesn't show this error, and how it's shared among the steps is unknown.", "A random 75 early fragments were searched again, about three times as hard and from another seed. In rev-vdW-DF2 that found a state over 0.1 eV lower (3% of a mean formation energy) in 6 of them, by at most 0.8 eV. The larger ones among them had had about 50 to 65 starts on PET-MAD, where later ones have 112."], "first_starts_that_became_something_else_on_PET-MAD": {"NiH(CH3NC(CH3)NCH)*": 1}, "formation_energy_eV": {"reaction": "Ni(solid) + 4 CH4(g) + 2 NH3(g) → Ni(CH3NC(CH3)NCH2)* + 7 H2(g)", "rev-vdW-DF2": 3.41, "r²SCAN+rVV10": 3.9, "optB88-vdW": 3.35, "RPBE": 5.3, "range": "1.95 eV, 49% of their mean size (0.55 eV without RPBE)", "signs": "agree"}, "in_rev-vdW-DF2": {"bonded": "Ni to 3 Ni and 2 Si; C to 1 Ni; N to 1 Ni (×2)", "bonds_to_the_slab_Å": {"Ni1–Si(s)": [2.25, 2.28], "Ni1–Ni(s)": [2.42, 2.63, 2.73], "C2–Ni(s)": [1.98], "N5–Ni(s)": [2.17], "N11–Ni(s)": [1.92]}, "own_bonds_Å": {"Ni1–N5": 1.96, "C2–N5": 1.4, "N5–C6": 1.39, "C6–C7": 1.5, "C6–N11": 1.31, "N11–C12": 1.47}, "bader_charge_e": -0.33, "bader_charges_e": {"Ni1": 0.07, "C2": 0.27, "N5": -1.09, "C6": 0.98, "C7": 0.02, "N11": -1.1, "C12": 0.33}, "work_function_eV": {"clean": 4.95, "with_it": 3.76}, "d_band_centre_of_the_bonded_atoms_when_clean_eV": -1.56, "largest_move_of_a_slab_atom_Å": 0.25, "wavenumbers_cm-1": "37 70 83 116 145 163 180 202 207 241 263 300 362 399 455 529 549 621 692 806 902 963 1001 1047 1073 1107 1141 1184 1285 1350 1380 1412 1423 1442 1450 1458 1532 2911 2930 2974 3009 3014 3018 3065 3099", "poses_and_their_eV_above_it_on_the_structures_mesh": [["Ni to 3 Ni and 2 Si; C to 1 Ni; N to 1 Ni (×2)", 0.0], ["Ni to 4 Ni and 2 Si; C to 1 Ni; N to 1 Ni (×2)", 0.05], ["Ni to 4 Ni and 3 Si; C to 1 Ni; N to 1 Ni", 0.12], ["Ni to 4 Ni and 3 Si; C to 1 Ni; N to 1 Ni and 1 Si", 0.32]], "structure_Å": "Ni1 0.00 0.00 0.51; C2 -0.42 2.45 1.98; H3 -1.48 2.19 2.02; H4 -0.11 3.29 2.61; N5 0.47 1.39 1.81; C6 1.69 1.39 2.47; C7 1.79 2.17 3.75; H8 2.60 1.81 4.39; H9 2.00 3.23 3.53; H10 0.84 2.12 4.31; N11 2.70 0.74 1.96; C12 3.93 0.57 2.74; H13 3.72 0.24 3.77; H14 4.56 -0.19 2.25; H15 4.52 1.51 2.77; Ni(s) -0.78 -0.94 -1.82; Ni(s) 0.93 0.89 -1.54; Si(s) 1.39 -1.37 -0.67; Si(s) -1.39 1.20 -0.79; Ni(s) 0.18 2.69 0.10; Ni(s) 2.83 0.31 0.09"}, "run_times": ["a search for a fragment's poses with the learned potential PET-MAD (87 atoms): 384 s on 16 vCPUs (AMD EPYC).", "relaxations with a learned potential, and not DFT (87 atoms): 18 s on one shared H100.", "rev-vdW-DF2 relaxation of a slab, 6 runs (72 to 87 atoms): 23 to 223 s each on 16 vCPUs (AMD EPYC).", "rev-vdW-DF2 single point on a slab, with a search for lower electronic states, 4 runs (72 to 87 atoms): 17 to 658 s each on 16 vCPUs (AMD EPYC, Intel Xeon).", "r²SCAN+rVV10 single point on a slab, with a search for lower electronic states, 2 runs (72 to 87 atoms): 100 to 238 s each on 16 vCPUs (AMD EPYC, Intel Xeon).", "optB88-vdW single point on a slab, with a search for lower electronic states, 2 runs (72 to 87 atoms): 37 to 149 s each on 16 vCPUs (AMD EPYC, Intel Xeon).", "RPBE single point on a slab, with a search for lower electronic states, 2 runs (72 to 87 atoms): 30 to 47 s each on 16 vCPUs (AMD EPYC, Intel Xeon).", "rev-vdW-DF2 force constants of an adsorbate by finite differences in the DFT code, 3 runs (87 atoms): 514 to 1,111 s each on 16 vCPUs (AMD EPYC, Intel Xeon)."]}